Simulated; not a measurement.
{"material": "amorphous Si₀.₈Sr₀.₂O₁.₈ on 3C-SiC", "family": "amorphous insulators on silicon, germanium and other cubic channels", "design": {"channel": "3C-SiC", "host": "Si", "guest": "Sr", "share": 0.2, "nitrogen": 0}, "what": "one cell of amorphous Si₀.₈Sr₀.₂O₁.₈", "formula": "Sr8O72Si32", "method": "Quenched from the melt with the learned potential PET-MAD, which also gave the vibrations, and relaxed with its cell in r²SCAN (our DFT code). The gap with vibrations is from one snapshot, so its difference from the gap at rest is noisy. A gap is at Γ. It passes over one filled level for every 20 anions, and up to as many empty ones that are spread over fewer than ten atoms. The optical permittivity is from r²SCAN in VASP.", "check_against_measurements": {"summary": "This method failed its check, against internal photoemission from one group on 12 channels and photoemission from seven groups on silicon. Between channels, a change in the insulator's conduction edge over the channel's valence edge was 0.68 eV off (root mean square), where 0.5 was allowed and predicting no change gives 0.70. A change of insulator was 0.69 eV off for electrons, against 0.64, and 0.87 for holes, against 0.92. Without silica, both were about twice as far off as predicting no change. Against internal photoemission, the conduction edges of insulators other than silica lay 0.5 eV too low on silicon, on average, and 0.5 eV too high on germanium. Barriers for holes were 0.7 eV too high on average, and Al₂O₃'s and HfO₂'s on silicon 0.9 to 2.3 eV too high. Nine of the alloy channels weren't compared, SiGe among them. The channel's gap, which the barrier for electrons subtracts, is unchecked, as are the density, the permittivity and the bonds.", "properties": {}}, "caveats": ["By our own rule, a cell is partly crystallised if its cations' strongest Bragg peak is over half a perfect crystal's. Glassy ones have 0.15 to 0.4 of it, and some lie between.", "The hybrid's gaps of these glasses can miss those of real films by about 2 eV either way. Silica's is 9.9 eV against a measured 8.9 (Afanas'ev and Stesmans, 2000)."], "quench_ps": 13.8, "partly_crystallised": false, "density_g_cm3": 2.584, "optical_permittivity_zz": 2.221, "gap_ev": {"r2scan": 4.832, "hse06": 5.861, "dielectric_dependent_pbe0": 8.582, "dielectric_dependent_pbe0_with_vibrations": 8.279}, "cations": {"Si": {"anions_around": 4.0, "median_bond_angstrom": 1.625}, "Sr": {"anions_around": 6.625, "median_bond_angstrom": 2.593}}, "largest_force_left_ev_angstrom": 0.058, "structure_from_learned_potential": {"lattice_angstrom": [[12.102, 0.0, 0.0], [0.0, 12.102, 0.0], [0.0, 0.0, 12.102]], "sites_fractional": [["Sr", 0.1736, 0.8552, 0.1776], ["Si", 0.7537, 0.5387, 0.2348], ["O", 0.6086, 0.0468, 0.2944], ["Si", 0.7394, 0.5527, 0.6463], ["O", 0.3106, 0.287, 0.4979], ["O", 0.0947, 0.9877, 0.5302], ["Sr", 0.5357, 0.3931, 0.3859], ["Si", 0.6476, 0.7478, 0.3518], ["Sr", 0.3537, 0.9497, 0.6124], ["O", 0.5051, 0.6705, 0.8024], ["Si", 0.4073, 0.828, 0.3749], ["O", 0.0025, 0.0777, 0.9841], ["O", 0.3478, 0.708, 0.9385], ["O", 0.3681, 0.265, 0.0827], ["O", 0.3463, 0.0662, 0.1837], ["O", 0.3167, 0.7954, 0.4674], ["O", 0.8806, 0.6618, 0.8915], ["O", 0.9163, 0.6935, 0.3854], ["O", 0.2735, 0.8859, 0.7957], ["Sr", 0.1018, 0.7862, 0.4658], ["O", 0.5041, 0.8072, 0.6427], ["O", 0.6533, 0.9769, 0.0988], ["O", 0.9299, 0.4504, 0.9131], ["Si", 0.1338, 0.0471, 0.4192], ["O", 0.8813, 0.5705, 0.2153], ["Si", 0.2548, 0.496, 0.7805], ["O", 0.0584, 0.9785, 0.8026], ["O", 0.6588, 0.8415, 0.8044], ["O", 0.0201, 0.3256, 0.76], ["O", 0.4583, 0.9494, 0.4181], ["O", 0.7162, 0.0236, 0.6942], ["Si", 0.2685, 0.8128, 0.9163], ["Sr", 0.9278, 0.9656, 0.6206], ["Si", 0.0507, 0.1845, 0.0559], ["O", 0.8178, 0.0256, 0.2278], ["O", 0.0769, 0.1704, 0.4004], ["Si", 0.585, 0.7529, 0.7296], ["Si", 0.7897, 0.3165, 0.3651], ["O", 0.7753, 0.2305, 0.2655], ["Si", 0.3141, 0.4097, 0.5522], ["Si", 0.8357, 0.5426, 0.8753], ["Sr", 0.4472, 0.9324, 0.106], ["O", 0.6683, 0.6605, 0.6769], ["O", 0.2369, 0.4955, 0.4782], ["O", 0.4607, 0.1685, 0.4056], ["O", 0.6782, 0.8441, 0.2618], ["Si", 0.1366, 0.8694, 0.7821], ["O", 0.0444, 0.5118, 0.3519], ["O", 0.518, 0.7454, 0.3842], ["Si", 0.5025, 0.2821, 0.0951], ["Si", 0.0164, 0.2603, 0.4758], ["O", 0.1022, 0.8184, 0.6692], ["O", 0.1156, 0.9635, 0.3208], ["O", 0.266, 0.0818, 0.4417], ["Si", 0.6953, 0.9706, 0.2275], ["Si", 0.2947, 0.1833, 0.1631], ["O", 0.1482, 0.4591, 0.8591], ["Si", 0.1003, 0.4975, 0.4746], ["Si", 0.62, 0.4884, 0.0109], ["O", 0.7717, 0.1542, 0.0588], ["Si", 0.9837, 0.6184, 0.2928], ["O", 0.6774, 0.6304, 0.2961], ["O", 0.9791, 0.1916, 0.5875], ["O", 0.3669, 0.5046, 0.8584], ["O", 0.7079, 0.2938, 0.4712], ["O", 0.4337, 0.4636, 0.5387], ["O", 0.9177, 0.1385, 0.7851], ["O", 0.7128, 0.5011, 0.9154], ["O", 0.2816, 0.8943, 0.0157], ["O", 0.2339, 0.614, 0.7275], ["Si", 0.0395, 0.3831, 0.8803], ["Si", 0.9565, 0.0387, 0.866], ["O", 0.6655, 0.4415, 0.6225], ["O", 0.623, 0.2232, 0.6545], ["O", 0.6873, 0.5072, 0.1252], ["O", 0.6226, 0.0632, 0.5076], ["O", 0.9118, 0.3089, 0.4097], ["Si", 0.935, 0.2433, 0.7032], ["O", 0.1702, 0.1701, 0.1088], ["Si", 0.4348, 0.6127, 0.8994], ["Si", 0.3266, 0.1947, 0.4032], ["O", 0.5503, 0.16, 0.0495], ["Si", 0.6591, 0.091, 0.0236], ["O", 0.8497, 0.9547, 0.8539], ["Si", 0.8388, 0.7056, 0.4941], ["O", 0.0602, 0.596, 0.5495], ["O", 0.9604, 0.192, 0.156], ["O", 0.135, 0.7852, 0.891], ["O", 0.5582, 0.3701, 0.0072], ["Si", 0.8361, 0.1513, 0.1777], ["O", 0.0549, 0.2893, 0.974], ["O", 0.5222, 0.5813, 0.9965], ["Si", 0.7181, 0.9609, 0.8143], ["O", 0.0784, 0.3694, 0.5162], ["O", 0.5355, 0.314, 0.2164], ["O", 0.2858, 0.2444, 0.2863], ["O", 0.7249, 0.7698, 0.457], ["Sr", 0.0223, 0.6457, 0.7366], ["O", 0.8211, 0.3013, 0.6699], ["O", 0.9002, 0.7786, 0.5834], ["Si", 0.6052, 0.0893, 0.6402], ["O", 0.8311, 0.5233, 0.7381], ["O", 0.0726, 0.7005, 0.2448], ["Si", 0.7049, 0.3147, 0.6071], ["O", 0.3648, 0.829, 0.2515], ["O", 0.7464, 0.4349, 0.3218], ["O", 0.4916, 0.0543, 0.6886], ["Sr", 0.3822, 0.6517, 0.5926], ["O", 0.2745, 0.4037, 0.6821], ["O", 0.8027, 0.5809, 0.5319], ["Si", 0.5362, 0.0569, 0.4061], ["O", 0.6571, 0.0436, 0.8999]]}, "structure_after_r2scan": {"lattice_angstrom": [[11.754, -0.078, -0.175], [-0.078, 12.015, 0.034], [-0.175, 0.034, 12.526]], "sites_fractional": [["Sr", 0.1632, 0.8953, 0.1917], ["Si", 0.7587, 0.5363, 0.241], ["O", 0.6376, 0.012, 0.3197], ["Si", 0.7291, 0.5549, 0.6498], ["O", 0.3579, 0.2861, 0.478], ["O", 0.1299, 0.0074, 0.5459], ["Sr", 0.5376, 0.4344, 0.3755], ["Si", 0.6478, 0.7339, 0.3549], ["Sr", 0.3374, 0.9441, 0.6171], ["O", 0.5309, 0.6758, 0.8354], ["Si", 0.4086, 0.8347, 0.378], ["O", 0.0087, 0.0921, 0.9804], ["O", 0.3363, 0.6727, 0.9263], ["O", 0.3803, 0.2682, 0.083], ["O", 0.293, 0.0649, 0.1428], ["O", 0.3104, 0.7967, 0.4582], ["O", 0.8544, 0.6807, 0.8376], ["O", 0.9038, 0.6844, 0.3953], ["O", 0.2743, 0.8803, 0.8335], ["Sr", 0.0972, 0.8102, 0.4561], ["O", 0.4662, 0.7884, 0.6636], ["O", 0.6481, 0.9588, 0.1158], ["O", 0.9613, 0.5011, 0.8891], ["Si", 0.1495, 0.0677, 0.433], ["O", 0.8784, 0.5936, 0.2132], ["Si", 0.2619, 0.4676, 0.7679], ["O", 0.0525, 0.9688, 0.8176], ["O", 0.6553, 0.851, 0.7816], ["O", 0.996, 0.3455, 0.7567], ["O", 0.4758, 0.9373, 0.4428], ["O", 0.7017, 0.0587, 0.721], ["Si", 0.2566, 0.7799, 0.9304], ["Sr", 0.9551, 0.9848, 0.6274], ["Si", 0.0388, 0.207, 0.0495], ["O", 0.8328, 0.0097, 0.2238], ["O", 0.1125, 0.2003, 0.4288], ["Si", 0.5725, 0.7486, 0.7336], ["Si", 0.7857, 0.2976, 0.3538], ["O", 0.7654, 0.2139, 0.2548], ["Si", 0.3276, 0.4007, 0.5398], ["Si", 0.8319, 0.5556, 0.8643], ["Sr", 0.4292, 0.9404, 0.1001], ["O", 0.6441, 0.6557, 0.6675], ["O", 0.2314, 0.4617, 0.4617], ["O", 0.4868, 0.1503, 0.3814], ["O", 0.7032, 0.8158, 0.2641], ["Si", 0.1386, 0.864, 0.7968], ["O", 0.045, 0.5239, 0.3437], ["O", 0.5121, 0.7401, 0.3672], ["Si", 0.5176, 0.2775, 0.1085], ["Si", 0.0152, 0.2685, 0.4844], ["O", 0.1213, 0.8294, 0.6763], ["O", 0.0953, 0.9909, 0.342], ["O", 0.2888, 0.0805, 0.4282], ["Si", 0.7096, 0.9463, 0.2347], ["Si", 0.287, 0.196, 0.1498], ["O", 0.1749, 0.4122, 0.8564], ["Si", 0.101, 0.5054, 0.4634], ["Si", 0.6314, 0.4799, 0.0217], ["O", 0.7744, 0.1316, 0.0577], ["Si", 0.98, 0.6356, 0.2982], ["O", 0.6751, 0.6064, 0.3199], ["O", 0.9929, 0.199, 0.5959], ["O", 0.3883, 0.4913, 0.8257], ["O", 0.6946, 0.2925, 0.4507], ["O", 0.434, 0.4835, 0.5326], ["O", 0.9272, 0.1411, 0.7798], ["O", 0.7384, 0.5083, 0.9483], ["O", 0.2684, 0.8354, 0.0427], ["O", 0.2118, 0.5822, 0.7273], ["Si", 0.0393, 0.3936, 0.8723], ["Si", 0.9544, 0.045, 0.8697], ["O", 0.6713, 0.4513, 0.5809], ["O", 0.5997, 0.2422, 0.6342], ["O", 0.6769, 0.5138, 0.1404], ["O", 0.6369, 0.065, 0.5237], ["O", 0.9042, 0.2607, 0.4071], ["Si", 0.9287, 0.2477, 0.6986], ["O", 0.1635, 0.23, 0.0965], ["Si", 0.4419, 0.5954, 0.894], ["Si", 0.3555, 0.1901, 0.3872], ["O", 0.5516, 0.1452, 0.0771], ["Si", 0.6534, 0.0702, 0.0369], ["O", 0.8374, 0.9709, 0.8664], ["Si", 0.8403, 0.7172, 0.5026], ["O", 0.0988, 0.6179, 0.5293], ["O", 0.9595, 0.193, 0.1538], ["O", 0.122, 0.7617, 0.8846], ["O", 0.5901, 0.3504, 0.0205], ["Si", 0.8375, 0.138, 0.1759], ["O", 0.0096, 0.3073, 0.9676], ["O", 0.5165, 0.5507, 0.996], ["Si", 0.7034, 0.9706, 0.8199], ["O", 0.0348, 0.3968, 0.5158], ["O", 0.5438, 0.3211, 0.225], ["O", 0.3026, 0.2368, 0.2755], ["O", 0.7128, 0.7584, 0.4673], ["Sr", 0.017, 0.6479, 0.7117], ["O", 0.8111, 0.2879, 0.6452], ["O", 0.9129, 0.8099, 0.5632], ["Si", 0.595, 0.1051, 0.6428], ["O", 0.7849, 0.4939, 0.7527], ["O", 0.064, 0.7323, 0.2652], ["Si", 0.695, 0.3184, 0.581], ["O", 0.3649, 0.8665, 0.2616], ["O", 0.7795, 0.424, 0.3113], ["O", 0.476, 0.0635, 0.6771], ["Sr", 0.3343, 0.6495, 0.587], ["O", 0.2827, 0.3857, 0.6628], ["O", 0.832, 0.6053, 0.5778], ["Si", 0.5582, 0.0421, 0.4183], ["O", 0.6312, 0.0209, 0.9187]]}, "run_times": ["r²SCAN and HSE06 on the channel's crystal in our DFT code (8 atoms): 9 s on 16 vCPUs (AMD EPYC).", "melt, quench and vibrations of the glass with PET-MAD, 6 runs (112 atoms): 2,653 to 2,902 s each on 4 vCPUs (AMD EPYC).", "r²SCAN relaxation of the glass in our DFT code, 6 runs (112 atoms): 242 to 534 s each on 16 vCPUs (AMD EPYC, Intel Xeon).", "levels of the glass in our DFT code, once with HSE06 and twice with dielectric-dependent PBE0, 6 runs (112 atoms): 227 to 497 s each on 16 vCPUs (AMD EPYC, Intel Xeon).", "melt and quench of the insulator on the channel with PET-MAD, 10 runs (234 atoms): 713 to 1,819 s each on 16 vCPUs (AMD EPYC, Intel Xeon).", "r²SCAN relaxation of the stack in our DFT code, 10 runs (234 atoms): 74 to 204 s each on 16 vCPUs (AMD EPYC, Intel Xeon)."]}